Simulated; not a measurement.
{"series": "Loss of X from Sn(NH2)3X as a radical, in the gas", "what_changes": "the ligand X", "about": "These values are gathered from the members' own records, and the series may have further members that aren't given here. A pair of members is compared in the methods that have both. The methods disagree on it if two put it in opposite orders, each by more than any stated margin, and it's otherwise too close to tell if one is within that margin. Signs are counted likewise. A percentage is null where the mean size is within the margin. Agreement between methods doesn't show that they're right.", "quantities": [{"quantity": "the reaction's enthalpy at 298 K, in kJ/mol", "methods_and_checks": ["Single points, in Gaussian bases, on PBE0-D3(BJ) structures, with shared vibrational and spin–orbit terms. CCSD(T) is in a triple-zeta basis, with MP2's correction to quadruple zeta. A member may never have been made. The check that follows covers only the members that are marked as within it. On 36 measured main-group bond enthalpies (nearly all to H, halogens or alkyls, and none of them to Ga or In), ωB97M-V is off by a mean of 10 kJ/mol (3.1%), and passes the marks that were set beforehand."], "members": [{"member": "SnMe(NH2)3 (X = Me)", "note": "It's within the check.", "ωB97M-V": 275.1, "PBE0-D3(BJ)": 260.6, "r²SCAN-D4": 235.5, "ωB97M(2)": 280.4, "CCSD(T)": 276.7}, {"member": "SnCl(NH2)3 (X = Cl)", "note": "It's within the check.", "ωB97M-V": 384.8, "PBE0-D3(BJ)": 376.1, "r²SCAN-D4": 368.7, "ωB97M(2)": 385.2, "CCSD(T)": 379.3}, {"member": "Sn(NH2)4 (X = NH2, amido)", "ωB97M-V": 307.3, "PBE0-D3(BJ)": 290.6, "r²SCAN-D4": 273.3, "ωB97M(2)": 314.6, "CCSD(T)": 310.2}, {"member": "Sn(NH2)3(NMe2) (X = NMe2, dimethylamido)", "ωB97M-V": 245.3, "PBE0-D3(BJ)": 227.1, "r²SCAN-D4": 205.9, "ωB97M(2)": 256.1, "CCSD(T)": 256.5}], "agreement": {"margin": 4.0, "all methods": {"on_each_member's_sign": {"agree": 4, "disagree": 0}, "on_each_pair's_order": {"agree": 6, "disagree": 0}}, "PBE0-D3(BJ) against ωB97M-V": {"on_each_member's_sign": {"agree": 4, "disagree": 0}, "on_each_pair's_order": {"agree": 6, "disagree": 0}, "mean_difference": -14.5, "mean_absolute_difference_as_percent_of_the_mean_size": 4.8, "mean_absolute_difference_in_changes_between_members_as_percent_of_their_mean_size": 6.8}, "r²SCAN-D4 against ωB97M-V": {"on_each_member's_sign": {"agree": 4, "disagree": 0}, "on_each_pair's_order": {"agree": 6, "disagree": 0}, "mean_difference": -32.3, "mean_absolute_difference_as_percent_of_the_mean_size": 10.6, "mean_absolute_difference_in_changes_between_members_as_percent_of_their_mean_size": 16.8}, "ωB97M(2) against ωB97M-V": {"on_each_member's_sign": {"agree": 4, "disagree": 0}, "on_each_pair's_order": {"agree": 6, "disagree": 0}, "mean_difference": 5.95, "mean_absolute_difference_as_percent_of_the_mean_size": 2.0, "mean_absolute_difference_in_changes_between_members_as_percent_of_their_mean_size": 7.4}, "CCSD(T) against ωB97M-V": {"on_each_member's_sign": {"agree": 4, "disagree": 0}, "on_each_pair's_order": {"agree": 6, "disagree": 0}, "mean_difference": 2.55, "mean_absolute_difference_as_percent_of_the_mean_size": 1.7, "mean_absolute_difference_in_changes_between_members_as_percent_of_their_mean_size": 11.4}}}, {"quantity": "the length of the bond that breaks, in Å", "methods_and_checks": ["Relaxed in PBE0-D3(BJ), in the DFT code. On 33 measured gas-phase bond lengths, PBE0-D3(BJ) is off by a mean of 0.009 Å (0.5%), and passes the marks that were set beforehand."], "members": [{"member": "SnMe(NH2)3 (X = Me)", "PBE0-D3(BJ)": 2.133}, {"member": "SnCl(NH2)3 (X = Cl)", "PBE0-D3(BJ)": 2.356}, {"member": "Sn(NH2)4 (X = NH2, amido)", "PBE0-D3(BJ)": 2.022}, {"member": "Sn(NH2)3(NMe2) (X = NMe2, dimethylamido)", "PBE0-D3(BJ)": 2.017}]}]}